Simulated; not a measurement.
{"reaction": "SbI → Sb + I", "what": "Loss of I from antimony monoiodide as a radical, in the gas", "about": "Each species is calculated as one uncharged molecule in vacuum, in its lowest form found, whatever its form in a real solid, liquid or vapour. Molecules are chosen to fill series, and some have never been made.", "series": ["Loss of I from MI as a radical, in the gas", "Loss of X from SbX as a radical, in the gas", "Loss of I from SbIₙ as a radical, in the gas"], "method": {"program": "The DFT code, in Gaussian basis sets, with all electrons and scalar relativity (X2C).", "structures": "Shapes, conformers and spins were searched with the learned potential OrbMol-v2. The lowest few of each spin were then relaxed in PBE0-D3(BJ), which also gave the harmonic vibrations. That used x2c-TZVPPall on C and H, and the energies' basis on other atoms.", "energies": "Single points on those structures, each with a search for lower electronic states, in x2c-TZVPPall (quadruple zeta from K on) with added diffuse functions, and with no counterpoise correction. Open shells are unrestricted, and so is a singlet where that lowers it. Each species has the spin that is lowest in ωB97M-V, which is the main method. ωB97M(2) is a double hybrid.", "CCSD(T)": "On restricted Hartree–Fock orbitals, in x2c-TZVPPall, plus MP2's change on going to x2c-QZVPPall with added diffuse functions. Hf to Hg instead have cc-pwCVTZ-PP and cc-pwCVQZ-PP, with core potentials. The valence is correlated, with any shells just under it, and the rest is frozen. It isn't extrapolated to a complete basis.", "thermal_terms": "An ideal gas at 1 bar, of rigid rotors with PBE0-D3(BJ)'s unscaled harmonic vibrations. The entropy of modes under about 100 cm⁻¹ is damped by Grimme's formula. Only one conformer counts, so entropies and free energies of floppy molecules are rough. All the methods share these terms, and the spin–orbit shift.", "charges_and_bond_orders": "Intrinsic charges and spin populations come from the DFT code's own form of intrinsic atomic orbitals, and bond orders are Wiberg–Mayer indices in similar orbitals.", "spin_orbit_coupling": "Its shift is that of self-consistent two-component PBE0, in a triple-zeta basis with spin–orbit core potentials on heavy atoms. A light degenerate radical has its first-order lowering instead, and a free F, Cl or Br atom has its hydride's shift plus that lowering (an atom's from the DFT code's built-in PBE atom)."}, "check_against_measurements": "On 36 measured main-group bond enthalpies (nearly all to H, halogens or alkyls, and none of them to Ga or In), ωB97M-V is off by a mean of 10 kJ/mol (3.1%), and passes the marks that were set beforehand. Its changes between like molecules are 18% off, and 40 of the 40 clear ones have the right sign. The other methods' mean errors are PBE0-D3(BJ) 4.7% on 39, r²SCAN-D4 5.4% on 39, ωB97M(2) 3.3%, CCSD(T) 3.3% on 38. Cases that the two ωB97M functionals were probably fitted to don't count for those.", "check_of_the_search": "Of 139 random reactions that were searched again, with 2.5 times the effort and other random starts, 0 of 263 species and 2 of 32 saddles came out over 4 kJ/mol lower. The largest fall in a barrier was 41 kJ/mol (13%). The reaction enthalpies moved by a mean of 0.1 kJ/mol (0.04%). That leaves out 1 whose repeat hadn't ended.", "products_less_reactants": {"enthalpy_at_298_K_kJ_per_mol": {"ωB97M-V": 192.7, "PBE0-D3(BJ)": 211.5, "r²SCAN-D4": 211.3, "ωB97M(2)": 199.4, "CCSD(T)": 190.1}, "agreement": "The 5 values agree on its sign. They span 21 kJ/mol, or 11% of ωB97M-V's.", "its_parts_kJ_per_mol": {"ωB97M-V electronic energy": 222.0, "spin–orbit shift": -29.8, "PBE0-D3(BJ) zero-point energy": -1.3, "heating to 298 K": 1.8}, "PBE0-D3(BJ)_entropy_at_298_K_J_per_mol_K": 93, "ωB97M-V_Gibbs_energy_at_1_bar_kJ_per_mol": {"298 K": 165, "500 K": 146, "700 K": 128}, "D3(BJ)_dispersion's_part_of_PBE0's_value_kJ_per_mol": 5.0}, "the_broken_bond_in_PBE0-D3(BJ)": {"ligand": "I", "distances_Å": {"Sb–I": 2.682}, "bond_order": 1.19, "relaxed_force_constant_N_per_m": 162, "ligand's_intrinsic_charge_e": -0.15, "ligand's_Bader_charge_e": -0.34, "electronic_energy_to_part_the_unrelaxed_fragments_kJ_per_mol": 240, "their_relaxation_afterwards_kJ_per_mol": {"the rest": 0, "the ligand": 0}}, "ceilings_on_the_rate": {"method": "A rough ceiling, as no path was searched: the equilibrium constant, times the rate at which the two products would rejoin if every collision of hard spheres 5 Å across did so, and at most kT/h. A barrier to rejoining, a change of spin or the need to line up makes the real rate lower, perhaps by powers of ten. It's the forward rate alone, in the high-pressure limit, so a small molecule at a reactor's pressure can be far slower, and a surface far faster. The rates aren't checked against measurements, and an error of 10 kJ/mol changes one 8-fold at 300 °C. The methods share their entropies, whose error can be tenfold too, and isn't in the spread.", "200 °C": {"log10_of_the_rate_per_s": {"ωB97M-V": -6.8, "PBE0-D3(BJ)": -8.8, "r²SCAN-D4": -8.8, "ωB97M(2)": -7.5, "CCSD(T)": -6.5}, "spread_across_methods_in_powers_of_ten": 2.4, "in_ωB97M-V": {"set_by": "the products' parting", "ΔH_kJ_per_mol": 192, "log10_of_the_prefactor_of_exp(−ΔH/RT)_per_s": 14.5}}, "300 °C": {"log10_of_the_rate_per_s": {"ωB97M-V": -3.1, "PBE0-D3(BJ)": -4.8, "r²SCAN-D4": -4.8, "ωB97M(2)": -3.7, "CCSD(T)": -2.9}, "spread_across_methods_in_powers_of_ten": 1.9, "in_ωB97M-V": {"set_by": "the products' parting", "ΔH_kJ_per_mol": 192, "log10_of_the_prefactor_of_exp(−ΔH/RT)_per_s": 14.4}}, "400 °C": {"log10_of_the_rate_per_s": {"ωB97M-V": -0.5, "PBE0-D3(BJ)": -2.0, "r²SCAN-D4": -2.0, "ωB97M(2)": -1.0, "CCSD(T)": -0.3}, "spread_across_methods_in_powers_of_ten": 1.7, "in_ωB97M-V": {"set_by": "the products' parting", "ΔH_kJ_per_mol": 192, "log10_of_the_prefactor_of_exp(−ΔH/RT)_per_s": 14.4}}}, "species": [{"species": "SbI", "name": "antimony monoiodide", "formula": "ISb", "spin": "triplet", "⟨S²⟩_in_ωB97M-V": 2.006, "spins_tried": ["singlet", "triplet"], "starts_relaxed": {"by the learned potential": 18, "by DFT, until clearly higher": 2}, "in_PBE0-D3(BJ)": {"bonds_to_the_centre": [{"ligand": "I", "count": 1, "distances_Å": {"Sb–I": 2.682}, "bond_order": 1.19, "relaxed_force_constant_N_per_m": 162, "ligand's_intrinsic_charge_e": -0.15}], "centre's_charge_e": {"intrinsic": 0.15, "Bader": 0.34}, "centre's_intrinsic_spin_population": 1.88, "dipole_moment_D": 1.4, "highest_filled_level_eV": -6.26, "orbital_gap_eV": 3.21, "zero_point_energy_kJ_per_mol": 1.3, "entropy_at_298_K_J_per_mol_K": 268, "strongest_harmonic_infrared_bands_[cm⁻¹,km/mol]": [[211, 13]], "atoms_Å": "Sb 0.000 0.000 0.000; I 1.932 -0.524 -1.785"}}, {"species": "Sb", "name": "antimony atom", "formula": "Sb", "spin": "quartet", "⟨S²⟩_in_ωB97M-V": 3.751, "spins_tried": ["doublet", "quartet"], "electronic_energies_of_other_low_spins_over_this_one_kJ_per_mol": {"broken-symmetry doublet (a mixture of spins, with ⟨S²⟩ = 1.76 in ωB97M-V)": {"ωB97M-V": 51.6, "PBE0-D3(BJ)": 58.2, "r²SCAN-D4": 51.8, "ωB97M(2)": 62.8}}, "in_PBE0-D3(BJ)": {"centre's_intrinsic_spin_population": 3.0, "dipole_moment_D": 0.0, "highest_filled_level_eV": -6.52, "orbital_gap_eV": 3.9, "zero_point_energy_kJ_per_mol": 0.0, "entropy_at_298_K_J_per_mol_K": 180, "atoms_Å": "Sb 0.000 0.000 0.000"}}, {"species": "I", "name": "iodine atom", "formula": "I", "smiles": "[I]", "spin": "doublet", "⟨S²⟩_in_ωB97M-V": 0.753}], "run_times": ["search over shapes, conformers and spins, with the learned potential OrbMol-v2 (2 atoms): 13 s on 4 vCPUs (AMD EPYC).", "PBE0-D3(BJ) relaxations and vibrations, in the DFT code, 3 runs (1 to 2 atoms): 6 to 120 s each on 4 vCPUs (AMD EPYC).", "single points in four functionals, with PBE0's charges and bond orders, in the DFT code, 4 runs (1 to 2 atoms): 7 to 62 s each on 4 vCPUs (AMD EPYC).", "PBE0 single points without and with spin–orbit coupling, in the DFT code, 3 runs (1 to 2 atoms): 4 to 11 s each on 4 vCPUs (AMD EPYC).", "CCSD(T) in a triple-zeta basis, and MP2 in a quadruple-zeta one, in the DFT code (2 atoms): 16 s on 8 vCPUs (AMD EPYC).", "CCSD(T) in a triple-zeta basis, and MP2 in a quadruple-zeta one, in the DFT code, 2 runs (1 atoms): 5 to 8 s each on 4 vCPUs (AMD EPYC).", "PBE0-D3(BJ) single points of the two unrelaxed fragments, in the DFT code (1 atoms): 4 s on 4 vCPUs (AMD EPYC)."]}